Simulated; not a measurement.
{"formula": "CsCoMnCl6", "space_group": "C2", "property": "magnetic ground state among collinear orders", "method": {"name": "r²SCAN+U+rVV10 (U = 2.3 eV on Co and 1.7 eV on Mn)", "program": "dft", "known_error": "On oxides and halides with a U in our tests, it told rightly whether a magnet has a net moment or is an antiferromagnet in 158 of 184, missed measured ordered moments by 0.3 μB on average, and gave an order to 10 of 11 that really have none. Its competing phases and elements may have used any of our builds. Put on one zero, their energies agreed within 0.13 meV per atom in nine of ten, but about one magnetic run in fifty ended in another state."}, "notes": ["The moments are spins alone, and a site's is that within a sphere whose radius is about 0.4 of its atom's shortest bond.", "A label such as Cl2 counts that element's sites, in the structure's order.", "In our tests on five chlorides and bromides, the gap in r²SCAN with a U was up to 1.5 eV too narrow."], "caution": "Some of these results are doubtful; see the notes after them.", "structure": {"cell": {"a": 6.145, "b": 11.09, "c": 7.783, "beta": 92.09}, "sites": [["Cs", "2a", 0, 0, 0], ["Co", "2b", 0, 0.3426, 0.5], ["Mn", "2b", 0, 0.6662, 0.5], ["Cl", "4c", 0.1354, 0.4976, 0.3214], ["Cl", "4c", 0.308, 0.6807, 0.672], ["Cl", "4c", 0.1843, 0.808, 0.3142]], "relaxed_in": "r²SCAN+U+rVV10 (U = 2.3 eV on Co and 1.7 eV on Mn)", "starting_structure": "a calculated one from the Alexandria database"}, "values": {"magnetic_order": "antiferromagnetic", "kind_of_order_is_decided_in_this_method": false, "net_moment_μB_per_formula_unit": 0.0, "site_moments_μB": {"Co": [2.66, -2.66], "Mn": [3.8, -3.8], "Cl2": [0.03, -0.03], "Cl3": [0.03, -0.03]}, "list_of_orders": [{"order": "the ground state's order (spins opposed in all of the Co–Mn pairs at 3.59 Å, none at 3.64 Å and all of the Co–Co pairs at 7.78 Å)", "energy_meV_per_magnetic_atom": -4.0}, {"order": "spins opposed in all of the Co–Mn pairs at 3.59 Å, none at 3.64 Å and none of the Co–Co pairs at 7.78 Å", "energy_meV_per_magnetic_atom": -3.9}, {"order": "Co opposed to Mn (spins opposed in all of the Co–Mn pairs at 3.59 Å, all at 3.64 Å and none of the Co–Co pairs at 7.78 Å)", "energy_meV_per_magnetic_atom": -3.3}, {"order": "parallel spins", "energy_meV_per_magnetic_atom": 0}]}, "ground_state": {"method": "r²SCAN+U+rVV10", "program": "dft", "energy_above_hull_meV_per_atom": 63}, "notes_on_the_results": {"notes": ["By their coarse meshes of k-points, the list's energies can be several meV off.", "The crystal's relaxation moved far from the starting structure.", "The magnetic order is undecided, since the lowest states are too close to rank with confidence. One of them has a net moment of 1.0 μB per formula unit, and the values are for another. Spins are opposed in all of the Co–Mn pairs at 3.59 Å and in none at 3.64 Å.", "This is the lowest state found from 17 collinear starts. The list's distances and energies, per Co or Mn atom, are from rougher runs with fewer k-points, on the structure relaxed from parallel spins. With the full k-points, and relaxed only where that promised a gain, this state lies 4.0 meV per Co or Mn atom below parallel spins. Relaxing this order promised next to no gain, so its structure is the one to which the parallel start relaxed. The gap depends on the order: in r²SCAN+U+rVV10 and on the same k-points, another state, with a net moment of 1.0 μB per formula unit, has a gap that is 0.05 eV narrower. The list leaves out further states, from −3.3 up.", "The electrons with a U may settle in several states, and this is the lowest that a search found in this cell."]}}